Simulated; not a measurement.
{"formula": "Y2MgZn3", "space_group": "P-3m1", "property": "orbital make-up of the electronic states", "method": {"name": "r²SCAN, with Löwdin's projections of the states", "program": "our DFT code", "known_error": "In our tests on 61 crystals, our DFT code and VASP agreed within 0.05 eV on a centre and 1 point on a share nine times in ten, but another choice of orbitals often changes a share by 10 to 60% of itself, and typically moves a centre by 0.1 eV, or by 0.3 for an early metal's d and 0.7 for a metal's p."}, "notes": ["Our DFT code projects the states on free atoms' orbitals, made orthogonal by Löwdin's method, and our own script averages over energy, so counts and shares are approximate.", "A shell's centre is the mean energy of the middle 80% of its filled states, over all its element's atoms, and its marks are the means around their 10% and 90% points. Its count includes its share of the bonds, so a formally empty shell has one too.", "In our tests against measurement (in arXiv:1505.05245 and arXiv:2007.11150), r²SCAN put the d states of Zn and Cd 1.6 to 3.2 eV too high.", "Energies are from the Fermi level, and states are counted down to −17 eV. A shell may have gaps between its marks, so its centre is a mean and needn't be a level. Weight in a distant band can pull a mark far out, and the centre too.", "Densities of states are of both spins, and are converged to about 5%, except beside narrow peaks and in dips. Those at the Fermi level are averaged over about 0.1 eV, so beside a steep edge they take in its tail.", "The rest of the states lies in shells that aren't named, such as most elements' outer s, or in no orbital, as between the atoms. Most metals' empty p shells aren't projected on, so their neighbours' counts and shares take in part of that weight.", "The d shell of Y is wide enough to take in part of the neighbours' states, so its weight in the filled states and at the Fermi level can be too high."], "values": {"filled_shells": {"Y 4d": {"electrons_per_atom": 2.9, "centre_eV": -1.85, "lower_mark_eV": -4.8, "upper_mark_eV": -0.3}, "Zn 3d": {"electrons_per_atom": 9.9, "centre_eV": -7.34, "lower_mark_eV": -7.5, "upper_mark_eV": -7.2}}, "states_at_the_fermi_level_per_eV_per_atom": 0.54, "mean_states_per_eV_per_atom_in_ranges_from_the_fermi_level": {"−1.5 to 0 eV": 0.59, "−0.3 to 0 eV": 0.52, "0 to 0.3 eV": 0.45, "0 to 1.5 eV": 0.44}, "shares_at_the_fermi_level_percent": {"Y 4d": 65, "Zn 3d": 1, "the rest": 34}, "states_at_the_fermi_level_per_eV_per_atom_of_its_element": {"Y 4d": 1.04, "Zn 3d": 0.012}}, "structure": {"cell": {"a": 4.876, "c": 12.088}, "sites": [["Y", "1a", 0, 0, 0], ["Y", "1b", 0, 0, 0.5], ["Y", "2d", "1/3", "2/3", 0.179], ["Mg", "2d", "1/3", "2/3", 0.6632], ["Zn", "2c", 0, 0, 0.2548], ["Zn", "2d", "1/3", "2/3", 0.4211], ["Zn", "2d", "1/3", "2/3", 0.9139]], "relaxed_in": "r²SCAN", "starting_structure": "a calculated one from the Alexandria database"}, "ground_state": {"method": "r²SCAN", "program": "our DFT code", "energy_above_hull_meV_per_atom": 33, "magnetic_order": "none"}, "notes_on_the_results": {"notes": ["Within 1.5 eV of the Fermi level the density of states, per eV and atom and averaged over about 0.1 eV, is highest (0.73) at −1.20 eV. It stays above half of that from −1.68 to +0.28 eV, which reaches beyond those 1.5 eV. Within 1.5 eV of the Fermi level it is lowest (0.26) at +0.75 eV."]}, "run_times": {"this_property": ["Our DFT code, r²SCAN single point with density of states (12 atoms, 243 k-points, 1,536-point k-mesh for the density of states): 20 s on 16 vCPUs (AMD EPYC)."]}}